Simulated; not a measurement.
{"material": "amorphous Ge₂₆Se₅₇S₁₇", "nominal_atomic_percent": {"Ge": 26.0, "S": 17.0, "Se": 57.0}, "how_its_cells_were_made": "A learned potential (a NEP) cooled 6 melts of about 100 atoms (starting temperature 1200 K) at 0.7 K/ps, under 0.3 GPa, and another, PET-MAD, annealed them. VASP, in r²SCAN+rVV10 without spin, then relaxed each glass's atoms and volume at 0 K. The melts were cooled under a load, which was chosen to bring six trial glasses near their measured densities. So fast a quench leaves more disorder than a real glass has, and the composition may really crystallise or unmix.", "cell": "Number 1 of 6. One cell's values scatter about the glass's.", "atoms_in_the_cell": {"Ge": 26, "S": 17, "Se": 57}, "structure": {"method": "A learned potential's quench, last relaxed in r²SCAN+rVV10 by our DFT code.", "cubic_cell_side_angstrom": 14.303, "positions_angstrom": {"Ge": [[8.05, 2.45, 14.01], [6.72, 10.11, 5.14], [9.67, 8.34, 4.37], [5.79, 4.45, 1.59], [6.26, 12.13, 12.38], [2.15, 11.54, 1.56], [9.41, 12.3, 10.84], [10.88, 0.99, 3.24], [13.67, 12.64, 13.63], [9.54, 0.43, 8.17], [5.53, 8.17, 7.74], [10.31, 6.33, 9.87], [13.91, 1.4, 3.62], [10.54, 1.33, 11.59], [7.34, 6.17, 10.15], [12.38, 8.48, 6.31], [1.22, 4.66, 11.63], [12.59, 7.14, 2.63], [13.87, 1.66, 12.55], [5.59, 12.75, 4.2], [6.18, 1.03, 7.14], [5.47, 3.59, 8.83], [3.83, 5.47, 6.32], [13.15, 6.33, 8.97], [2.77, 6.29, 0.37], [11.98, 10.23, 12.68]], "S": [[7.91, 1.38, 1.7], [6.37, 4.26, 10.77], [10.74, 1.63, 6.67], [7.04, 9.77, 7.31], [5.5, 14.13, 13.16], [7.22, 12.24, 10.37], [4.38, 11.45, 1.2], [0.71, 11.04, 6.53], [8.99, 6.42, 11.66], [12.61, 1.32, 10.74], [13.06, 0.42, 14.21], [1.58, 12.49, 13.93], [7.38, 11.21, 14.12], [7.42, 4.58, 0.06], [11.84, 4.71, 9.78], [10.17, 8.6, 6.55], [7.73, 13.77, 7.32]], "Se": [[3.98, 3.13, 0.74], [7.85, 12.03, 4.36], [1.88, 2.76, 10.32], [5.54, 8.02, 13.59], [4.85, 0.44, 5.25], [2.23, 4.43, 1.73], [9.52, 14.16, 1.66], [9.42, 1.91, 4.93], [1.37, 9.33, 2.06], [12.46, 7.89, 12.93], [3.63, 3.45, 5.09], [1.65, 8.33, 14.25], [3.85, 10.73, 9.81], [13.26, 6.28, 6.58], [3.49, 12.84, 8.86], [3.59, 5.02, 8.64], [0.34, 13.16, 6.89], [9.91, 13.63, 12.7], [13.86, 3.98, 13.19], [0.24, 6.18, 3.13], [6.63, 1.47, 12.28], [5.85, 7.99, 10.11], [13.41, 11.69, 11.46], [6.02, 6.42, 6.24], [1.74, 0.68, 2.77], [13.49, 9.99, 7.79], [4.82, 1.33, 9.09], [12.84, 9.34, 3.97], [12.54, 13.76, 3.99], [5.03, 13.4, 1.96], [8.66, 6.07, 8.2], [10.27, 2.97, 13.28], [10.55, 6.29, 3.6], [12.3, 2.72, 2.42], [11.31, 7.49, 0.63], [9.89, 10.09, 11.54], [1.25, 13.46, 9.06], [4.95, 6.88, 1.39], [11.8, 8.2, 9.6], [2.52, 7.36, 5.71], [3.16, 8.6, 7.6], [7.43, 8.32, 3.73], [10.69, 12.78, 8.9], [7.05, 3.24, 7.07], [10.75, 10.29, 3.49], [1.81, 1.15, 12.06], [7.59, 9.07, 13.52], [12.2, 11.23, 0.54], [1.89, 2.46, 6.45], [9.12, 2.04, 9.85], [4.17, 10.99, 12.12], [14.2, 2.97, 5.38], [4.47, 10.75, 4.8], [6.33, 4.23, 3.76], [0.85, 6.55, 10.21], [3.25, 5.68, 12.44], [1.63, 12.78, 3.55]]}}, "density": {"method": "The volume that VASP's r²SCAN+rVV10 gave after the learned potential's quench.", "known_error": "It was about 4% under the measured density in 32 chalcogenide glasses and films.", "g_per_cm3": 3.94}, "thermal_conductivity": {"method": "Calculated by the harmonic theory of Allen and Feldman, in r²SCAN+rVV10 without spin, by our plane-wave PAW DFT code. That relaxed the cell's atoms again at its volume, to 0.003 eV/Å, and found its force constants by perturbation theory, at 300 eV and Γ. They were interpolated to 4×4×4 wavevectors, with the long-ranged forces of the Born charges. A mode's diffusivity sums its couplings to the others by the heat flux, and we gave that sum's delta function a Gaussian's standard deviation of 0.45 meV, which is four spacings of the lower half of the modes. The modes have Bose–Einstein statistics, and the structure is frozen at every temperature. Anharmonicity, the long free paths of sound waves, any electrons' heat and a film's interfaces are left out.", "known_error": "It usually reads low, and it failed its check on changes. For about 35 chalcogenide glasses and films at room temperature, it gave a median of about 0.75 of the measured value, and 0.6 to 1.15 for eight in ten. Most bulk selenides read about 0.7, as did Ge₂Sb₂Te₅, the best-measured film, while one laboratory's films and two Te-rich glasses mostly read high. It followed the changes among bulk Ge–Ga–Se glasses, but among like tellurides it did worse than assuming none. Other temperatures are unchecked, and many such glasses soften or crystallise below 600 K.", "at_300_k_w_per_m_k": 0.149, "along_x_y_and_z_at_300_k_w_per_m_k": [0.167, 0.141, 0.139], "by_temperature_w_per_m_k": {"100 K": 0.134, "150 K": 0.142, "200 K": 0.146, "250 K": 0.148, "300 K": 0.149, "400 K": 0.15, "500 K": 0.151, "600 K": 0.151}}, "dielectric_response": {"method": "Perturbation theory in r²SCAN+rVV10 by our DFT code, on one shifted k-point, with the ions' part from the harmonic modes at Γ. One soft mode can dominate that part in a cell.", "known_error": "These weren't checked against measurements, and defect levels in a quenched cell's gap can inflate them. In 99 chalcogenide cells the electronic constant was a median 6% above that of a method in VASP, and the static one 9%.", "electronic_dielectric_constant": 6.38, "static_dielectric_constant": 8.53, "mean_born_charges_e": {"Ge": 2.51, "S": -1.27, "Se": -0.76}}, "run_times": ["r²SCAN+rVV10 relaxation, perturbation theory with a field and Allen–Feldman sums in our DFT code (100 atoms): 1,030 s on 16 vCPUs (AMD EPYC)."]}